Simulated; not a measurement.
{"formula": "Ba3Ag2Sn2", "space_group": "C2/m", "property": "orbital make-up of the electronic states", "method": {"name": "r²SCAN, with Löwdin's projections of the states", "program": "our DFT code", "known_error": "In our tests on 61 crystals, our DFT code and VASP agreed within 0.05 eV on a centre and 1 point on a share nine times in ten, but another choice of orbitals often changes a share by 10 to 60% of itself, and typically moves a centre by 0.1 eV, or by 0.3 for an early metal's d and 0.7 for a metal's p."}, "notes": ["Our DFT code projects the states on free atoms' orbitals, made orthogonal by Löwdin's method, and our own script averages over energy, so counts and shares are approximate.", "A shell's centre is the mean energy of the middle 80% of its filled states, over all its element's atoms, and its marks are the means around their 10% and 90% points. Its count includes its share of the bonds, so a formally empty shell has one too.", "Energies are from the Fermi level, and states are counted down to −12 eV, or −17 for Ba 5p, Sn 5s and Sn 5p. A shell may have gaps between its marks, so its centre is a mean and needn't be a level. Weight in a distant band can pull a mark far out, and the centre too.", "Densities of states are of both spins, and are converged to about 5%, except beside narrow peaks and in dips. Those at the Fermi level are averaged over about 0.1 eV, so beside a steep edge they take in its tail.", "The rest of the states lies in shells that aren't named, such as most elements' outer s, or in no orbital, as between the atoms. Most metals' empty p shells aren't projected on, so their neighbours' counts and shares take in part of that weight.", "The empty d shell of Ba is projected on for the shares, and not for the counts.", "The d shell of Ba is wide enough to take in part of the neighbours' states, so its weight at the Fermi level can be too high.", "These states are calculated without spin–orbit coupling, which would split Ba 5p and Sn 5p."], "structure": {"cell": {"a": 12.571, "b": 5.027, "c": 8.403, "beta": 109.67}, "sites": [["Ba", "2a", 0, 0, 0], ["Ba", "4i", 0.1783, 0, 0.6437], ["Ag", "4i", 0.3091, 0, 0.0703], ["Sn", "4i", 0.4729, 0, 0.6574]], "relaxed_in": "r²SCAN", "starting_structure": "a calculated one from the Alexandria database"}, "values": {"filled_shells": {"Ba 5p": {"electrons_per_atom": 6.0, "centre_eV": -13.93, "lower_mark_eV": -14.2, "upper_mark_eV": -13.7}, "Ag 4d": {"electrons_per_atom": 9.9, "centre_eV": -4.66, "lower_mark_eV": -5.1, "upper_mark_eV": -4.2}, "Sn 5s": {"electrons_per_atom": 1.7, "centre_eV": -6.75, "lower_mark_eV": -7.8, "upper_mark_eV": -3.8}, "Sn 5p": {"electrons_per_atom": 3.7, "centre_eV": -1.3, "lower_mark_eV": -4.3, "upper_mark_eV": -0.2}}, "states_at_the_fermi_level_per_eV_per_atom": 0.57, "mean_states_per_eV_per_atom_in_ranges_from_the_fermi_level": {"−1.5 to 0 eV": 0.65, "−0.3 to 0 eV": 0.73, "0 to 0.3 eV": 0.38, "0 to 1.5 eV": 0.62}, "shares_at_the_fermi_level_percent": {"Sn 5p": 42, "Ba 5d": 38, "Ag 4d": 2, "Sn 5s": 1, "the rest": 17}, "states_at_the_fermi_level_per_eV_per_atom_of_its_element": {"Ba 5d": 0.52, "Ag 4d": 0.032, "Sn 5s": 0.017, "Sn 5p": 0.85}}, "ground_state": {"method": "r²SCAN", "program": "our DFT code", "energy_above_hull_meV_per_atom": 52, "magnetic_order": "none"}, "notes_on_the_results": {"notes": ["Within 1.5 eV of the Fermi level the density of states, per eV and atom and averaged over about 0.1 eV, is highest (0.96) at +1.00 eV. Within 1.5 eV of the Fermi level it is lowest (0.33) at +0.35 eV."]}, "run_times": {"this_property": ["Our DFT code, r²SCAN single point with density of states, 2 runs (7 atoms, 320 k-points, 1,764-point k-mesh for the density of states): 69 to 72 s each on 16 vCPUs (Intel Xeon).", "Of these, the runs added for the analysis of the shells (methods run: r²SCAN) used 18 vCPU-minutes.", "Of these, the runs added for the analysis of the Fermi level (methods run: r²SCAN) used 19 vCPU-minutes.", "A calculation may also rest on runs that weren't added for it."]}}